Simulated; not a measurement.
{"formula": "Sb3TeS6", "space_group": "P2_1/m", "property": "electric field gradients and quadrupole couplings", "method": {"name": "r²SCAN+rVV10", "program": "dft", "known_error": "In our tests on 74 crystals, 83 quadrupole couplings of various elements lay typically 10% from the measured ones, and within 25% four times in five, though small ones can be far off."}, "notes": ["The gradients are for atoms at rest. Vzz is the tensor's principal value of largest size. A coupling is the size of eQVzz/h, for the isotope's tabulated quadrupole moment Q (Stone, IAEA, INDC(NDS)-0833, 2021). A site's number counts its element's sites in the structure's order.", "Spin–orbit coupling is left out, which can move the gradients at and beside Sb and Te. In our tests it moved some heavy elements' by next to nothing, and Bi's in Bi₂Se₃ by over half."], "caution": "Some of these results are doubtful; see the notes after them.", "structure": {"cell": {"a": 12.329, "b": 4.098, "c": 11.532, "beta": 114.3}, "sites": [["Sb", "2e", 0.0634, 0.25, 0.3544], ["Sb", "2e", 0.4018, 0.25, 0.8579], ["Sb", "2e", 0.6397, 0.25, 0.5379], ["Te", "2e", 0.8431, 0.25, 0.016], ["S", "2e", 0.0443, 0.25, 0.8927], ["S", "2e", 0.2386, 0.25, 0.2982], ["S", "2e", 0.4353, 0.25, 0.0828], ["S", "2e", 0.4885, 0.25, 0.6277], ["S", "2e", 0.762, 0.25, 0.1745], ["S", "2e", 0.8737, 0.25, 0.4983]], "relaxed_in": "r²SCAN+rVV10", "starting_structure": "a calculated one from the Alexandria database"}, "values": {"sites": {"Sb1": {"Vzz_1e21_V_per_m2": -18.6, "asymmetry": 0.07, "Vzz_axis": "at 43° to its shortest bond (to S)", "isotope": "121Sb", "quadrupole_coupling_size_MHz": 244, "highest_NQR_line_MHz": 73.2}, "Sb2": {"Vzz_1e21_V_per_m2": -23.4, "asymmetry": 0.13, "Vzz_axis": "towards a neighbouring S", "isotope": "121Sb", "quadrupole_coupling_size_MHz": 308, "highest_NQR_line_MHz": 91.9}, "Sb3": {"Vzz_1e21_V_per_m2": -16.2, "asymmetry": 0.13, "Vzz_axis": "towards a neighbouring S", "isotope": "121Sb", "quadrupole_coupling_size_MHz": 212, "highest_NQR_line_MHz": 63.5}, "Te": {"Vzz_1e21_V_per_m2": -62.9, "asymmetry": 0.14}, "S1": {"Vzz_1e21_V_per_m2": 17.9, "asymmetry": 0.97, "isotope": "33S", "quadrupole_coupling_size_MHz": 30.0, "highest_NQR_line_MHz": 17.2}, "S2": {"Vzz_1e21_V_per_m2": 6.17, "asymmetry": 0.45, "isotope": "33S", "quadrupole_coupling_size_MHz": 10.4, "highest_NQR_line_MHz": 5.35}, "S3": {"Vzz_1e21_V_per_m2": 7.05, "asymmetry": 0.55, "isotope": "33S", "quadrupole_coupling_size_MHz": 11.8, "highest_NQR_line_MHz": 6.21}, "S4": {"Vzz_1e21_V_per_m2": 6.82, "asymmetry": 0.25, "isotope": "33S", "quadrupole_coupling_size_MHz": 11.4, "highest_NQR_line_MHz": 5.78}, "S5": {"Vzz_1e21_V_per_m2": 16.7, "asymmetry": 0.4, "isotope": "33S", "quadrupole_coupling_size_MHz": 27.9, "highest_NQR_line_MHz": 14.3}, "S6": {"Vzz_1e21_V_per_m2": 11.8, "asymmetry": 0.94, "isotope": "33S", "quadrupole_coupling_size_MHz": 19.7, "highest_NQR_line_MHz": 11.2}}}, "ground_state": {"method": "r²SCAN+rVV10", "program": "dft", "energy_above_hull_meV_per_atom": 102, "magnetic_order": "none"}, "notes_on_the_results": {"notes": ["By Löwdin's projections, Sb1's p orbital along the axis of Vzz holds 0.91 electrons, and the two across it 0.74 each on average; Sb2's p orbital along the axis of Vzz holds 0.87 electrons, and the two across it 0.74 each on average; Sb3's p orbital along the axis of Vzz holds 0.81 electrons, and the two across it 0.74 each on average. These counts move charge from anions to cations, so they compare only between sites with like neighbours, and to about 0.03 electron. In our tests an imbalance of under 0.2 electron followed the gradient poorly.", "At Te, S1, S2, S3, S4, S5 and S6, a coarser mesh of k-points may change the gradient by up to a quarter, or by 0.04 × 10²¹ V/m² where it is small.", "Where the asymmetry is near 1, Vzz's sign and axis say little."]}, "run_times": {"this_property": ["r²SCAN+rVV10 single point with electric field gradients, 2 runs (20 atoms): 21 s (168 k-points) and 27 s (390 k-points) on 16 vCPUs (AMD EPYC).", "r²SCAN+rVV10 single point (20 atoms, 168 k-points): 26 s on 16 vCPUs (AMD EPYC).", "Together these used 20 vCPU-minutes."]}}